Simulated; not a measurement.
{"formula": "BiAlSe", "space_group": "P2_1/m", "property": "refractive index and optical absorption", "method": {"name": "r²SCAN with spin–orbit coupling, by independent particles, with the shift that would give HSE06's gap without the coupling, and without excitons, local fields or phonons", "program": "dft", "known_error": "In our tests it missed 15 measured gaps of compounds of Tl, Pb or Bi by 0.4 eV on average, mostly too low, and eight refractive indices were 4% too high."}, "notes": ["Each transition is smeared by 0.1 eV, which limits how well an onset is placed.", "Local fields would lower the index and the absorption most for light polarised perpendicular to its layers. In our tests on four layered semiconductors, that index less the one within the layers was 0.2 to 0.6 too high, so a large birefringence may be half the real one, and a small one many times too small or of the wrong sign.", "The remaining notes are on the crystal's structure and ground state.", "The ground state's two gaps alone don't show whether spin–orbit coupling has inverted the bands.", "Without spin–orbit coupling, the gap in r²SCAN+rVV10 of a compound of Pb, Bi or Po can be far wider than the real one, as it is in PbTe and Bi₂Te₃.", "With spin–orbit coupling a gap in r²SCAN+rVV10 is usually too narrow, unless the bands are inverted, so it needn't be nearer the real one than the gap without."], "structure": {"cell": {"a": 6.231, "b": 3.983, "c": 7.489, "beta": 105.24}, "sites": [["Bi", "2e", 0.1863, 0.25, 0.0418], ["Al", "2e", 0.121, 0.25, 0.6678], ["Se", "2e", 0.7404, 0.25, 0.4661]], "relaxed_in": "r²SCAN+rVV10", "starting_structure": "a calculated one from the Alexandria database"}, "values": {"refractive_index_at_long_wavelengths": 3.36, "electronic_permittivity": 11.3, "refractive_index_at_589_nm": 3.63, "refractive_index_at_589_nm_by_polarisation": {"at 47° from a": 3.34, "along b": 3.8, "at 31° from c": 3.76}, "birefringence_at_long_wavelengths": 0.991, "birefringence_at_589_nm": 0.462, "abbe_number": null, "onset_of_direct_absorption_at_1_per_μm_eV": 0.63, "onset_above_band_gap_eV": 0.14, "onset_of_direct_absorption_at_10_per_μm_eV": 1.85, "direct_absorption_at_589_nm_per_μm": 18, "efficiency_of_an_ideal_solar_cell_0.5_μm_thick_by_direct_absorption_percent": 12.9}, "ground_state": {"method": "r²SCAN+rVV10", "program": "dft", "energy_above_hull_meV_per_atom": 52, "magnetic_order": "none"}, "notes_on_the_results": {"notes": ["Every transition is moved up by 0.14 eV, which without the coupling would make the least direct gap 1.13 eV, as in HSE06. The coupling narrows r²SCAN's least direct gap by 0.50 eV, to 0.49 eV, which the shift makes 0.63 eV. It narrows r²SCAN's band gap by 0.41 eV, and the same change turns the 0.90 eV in HSE06 into 0.49 eV.", "Some polarisation reaches 1 per μm at 0.63 eV, and at 1.21 eV all of them do, a spread of 0.58 eV. The first polarisation lies along b and the last at 27° from c, 90° apart.", "Up to 8 eV, the mean ε₂, smoothed by 0.1 eV, has peaks of 3.7 at 1.4 eV, 7.9 at 2.3 eV and 10 at 5.4 eV.", "Light of 589 nm lies above the direct gap, so the index there is the real part of a complex one, which we haven't tested and which can change fast with the wavelength. The mean index doesn't rise from 656 nm to 486, where it is 3.60 and 2.98, so it has no Abbe number.", "Sunlight (AM1.5G) offers 66.8 mA/cm² above the band gap of 0.49 eV, of which a film 500 nm thick on a mirror, with no reflection at its front, absorbs 60.6 by direct transitions. With only the radiative loss of a perfect absorber with that gap, a film's efficiency would be 12.9%.", "Without the coupling, by the same functional and shift, absorption would reach 1 per μm at 1.13 eV, which is 0.23 eV above its band gap of 0.90 eV; the spread between polarisations would be 0.71 eV; at 589 nm the absorption would be 9.3 per μm and the index 3.52; a film's efficiency would be 23.3%."]}, "run_times": {"this_property": ["r²SCAN single point, 2 runs (6 atoms): 7 s (48 k-points) and 11 s (210 k-points) on 4 vCPUs (AMD EPYC).", "r²SCAN single point with band energies (6 atoms, 120 k-points, bands at 212 k-points): 7 s on 16 vCPUs (AMD EPYC).", "r²SCAN single point with band energies, 2 runs (6 atoms, 120 k-points): 8 s (bands at 17 k-points) and 12 s (bands at 66 k-points) on 4 vCPUs (AMD EPYC).", "HSE06 single point with band energies (6 atoms, 80 k-points, bands at 8 k-points): 25 s on 16 vCPUs (AMD EPYC).", "r²SCAN+SOC single point with band energies (6 atoms, 80 k-points, with a search for the band edges over many further k-points): 13 s on 16 vCPUs (AMD EPYC).", "r²SCAN+SOC ground state and band symmetries (6 atoms, 128 k-points): 27 s on 16 vCPUs (AMD EPYC).", "r²SCAN+SOC single point with independent-particle optics (6 atoms, 360 k-points, 2,880-point k-mesh for the optics, 66 empty bands): 16 min on 16 vCPUs (AMD EPYC).", "r²SCAN single point with independent-particle optics (6 atoms, 360 k-points, 2,880-point k-mesh for the optics, 33 empty bands): 87 s on 16 vCPUs (AMD EPYC).", "r²SCAN single point with independent-particle optics (6 atoms, 180 k-points, 33 empty bands, k·p interpolation between the k-points): 9.0 min on 4 vCPUs (AMD EPYC).", "Together these used 5.7 vCPU-hours."]}}